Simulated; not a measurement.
{"series": "Exchange of Cl in MoCl5 with a co-reactant, in the gas", "what_changes": "the co-reactant", "about": "These values are gathered from the members' own records, and the series may have further members that aren't given here. A pair of members is compared in the methods that have both. The methods disagree on it if two put it in opposite orders, each by more than any stated margin, and it's otherwise too close to tell if one is within that margin. Signs are counted likewise. A percentage is null where the mean size is within the margin. Agreement between methods doesn't show that they're right.", "quantities": [{"quantity": "the reaction's enthalpy at 298 K, in kJ/mol", "methods_and_checks": ["Single points, in Gaussian bases, on PBE0-D3(BJ) structures, with shared vibrational and spin–orbit terms. CCSD(T) is in a triple-zeta basis, with MP2's correction to quadruple zeta. A member may never have been made. The check that follows covers only the members that are marked as within it. On 30 measured exchange enthalpies (nearly all the mean, per ligand, of replacing all of a centre's halides, methyls or hydrides with HF or water), ωB97M-V is off by a mean of 5 kJ/mol (11%), and passes the marks that were set beforehand."], "members": [{"member": "H2, which leaves H on the centre and gives H–Cl", "ωB97M-V": 39.6, "PBE0-D3(BJ)": 49.2, "r²SCAN-D4": 67.1, "ωB97M(2)": 54.2, "CCSD(T)": 44.5}, {"member": "SiH4, which leaves H on the centre and gives SiH3–Cl", "ωB97M-V": -34.2, "PBE0-D3(BJ)": -22.5, "r²SCAN-D4": -10.3, "ωB97M(2)": -17.8, "CCSD(T)": -28.2}, {"member": "HF, which leaves F on the centre and gives H–Cl", "ωB97M-V": -16.4, "PBE0-D3(BJ)": -4.8, "r²SCAN-D4": -16.0, "ωB97M(2)": -8.9, "CCSD(T)": -1.7}, {"member": "NH3, which leaves NH2 on the centre and gives H–Cl", "ωB97M-V": -22.2, "PBE0-D3(BJ)": -15.8, "r²SCAN-D4": -12.8, "ωB97M(2)": -19.5, "CCSD(T)": -24.9}, {"member": "H2O, which leaves OH on the centre and gives H–Cl", "ωB97M-V": -8.2, "PBE0-D3(BJ)": 1.1, "r²SCAN-D4": -4.2, "ωB97M(2)": -5.4, "CCSD(T)": -4.4}], "agreement": {"margin": 4.0, "all methods": {"on_each_member's_sign": {"agree": 3, "disagree": 0, "too_close_to_tell": 2}, "on_each_pair's_order": {"agree": 6, "disagree": 1, "too_close_to_tell": 3}}, "PBE0-D3(BJ) against ωB97M-V": {"on_each_member's_sign": {"agree": 4, "disagree": 0, "too_close_to_tell": 1}, "on_each_pair's_order": {"agree": 10, "disagree": 0}, "mean_difference": 9.72, "mean_absolute_difference_as_percent_of_the_mean_size": 40.3, "mean_absolute_difference_in_changes_between_members_as_percent_of_their_mean_size": 8.0}, "r²SCAN-D4 against ωB97M-V": {"on_each_member's_sign": {"agree": 5, "disagree": 0}, "on_each_pair's_order": {"agree": 7, "disagree": 1, "too_close_to_tell": 2}, "mean_difference": 13.0, "mean_absolute_difference_as_percent_of_the_mean_size": 54.1, "mean_absolute_difference_in_changes_between_members_as_percent_of_their_mean_size": 45.9}, "ωB97M(2) against ωB97M-V": {"on_each_member's_sign": {"agree": 5, "disagree": 0}, "on_each_pair's_order": {"agree": 8, "disagree": 0, "too_close_to_tell": 2}, "mean_difference": 8.8, "mean_absolute_difference_as_percent_of_the_mean_size": 36.5, "mean_absolute_difference_in_changes_between_members_as_percent_of_their_mean_size": 24.3}, "CCSD(T) against ωB97M-V": {"on_each_member's_sign": {"agree": 4, "disagree": 0, "too_close_to_tell": 1}, "on_each_pair's_order": {"agree": 8, "disagree": 0, "too_close_to_tell": 2}, "mean_difference": 5.34, "mean_absolute_difference_as_percent_of_the_mean_size": 26.6, "mean_absolute_difference_in_changes_between_members_as_percent_of_their_mean_size": 22.9}}}, {"quantity": "the saddle point's enthalpy over the separate reactants at 298 K, in kJ/mol", "methods_and_checks": ["Single points, in Gaussian bases, on PBE0-D3(BJ) structures, with shared vibrational and spin–orbit terms. CCSD(T) is in a triple-zeta basis, with MP2's correction to quadruple zeta. A member may never have been made. The check that follows covers only the members that are marked as within it. A check on 9 measured activation energies (of β-hydride elimination from alkyls of B, Al and Ga, and of the decay of SiH4, Si2H6 and GeH4) missed its marks, as only 5 gave a saddle in PBE0. With ωB97M-V added for such saddles, 9 of the same cases give one, and ωB97M-V is off by a mean of 10 kJ/mol (6.3%), and most on Si2H6, whose saddle lies under its products. Its changes between like molecules are 83% off, and too few are clear for a verdict. Any complex of the two reactants isn't calculated here. Where a Lewis acid meets a base such as NH3 or H2O, the barrier from their complex can be higher by 100 kJ/mol or more."]}]}